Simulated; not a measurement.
{"formula": "Li5SbS4", "space_group": "Immm", "property": "Mössbauer parameters", "of": {"nucleus": "121Sb"}, "method": {"name": "r²SCAN", "program": "dft", "known_error": "In our tests its isomer shifts missed 16 measured ones by 0.5 mm/s on average, and its quadrupole couplings missed 83 measured ones of various elements, three of them Sb's, by 10% in the median."}, "notes": ["The parameters are for atoms at rest. Velocities are for the γ ray of 37.13 keV. The coupling is eQVzz, for the ground level's tabulated quadrupole moment Q of −543 mb (Stone, IAEA, INDC(NDS)-0833, 2021).", "The isomer shift is against InSb, from the density at the nucleus by a straight line that is fitted to the measured shifts of 16 sites. In our tests that line put InSb itself at +0.47 mm/s, and not at zero. How well it ranks similar crystals hasn't been tested.", "Spin–orbit coupling is left out, which can move the gradients at and beside Sb. In our tests it moved some heavy elements' by next to nothing, and Bi's in Bi₂Se₃ by over half.", "Where the asymmetry is near 1, the signs and Vzz's axis say little.", "The remaining notes are on the crystal's structure and ground state.", "The gap in r²SCAN is typically 20 to 30% too narrow, by our tests."], "values": {"sites": {"Sb": {"isomer_shift_mm_per_s": -9.15, "quadrupole_coupling_mm_per_s": 1.26, "Vzz_1e21_V_per_m2": 2.87, "asymmetry": 0.98}}}, "structure": {"cell": {"a": 3.896, "b": 7.14, "c": 13.35}, "sites": [["Li", "2a", 0, 0, 0], ["Li", "8l", 0, 0.2095, 0.3216], ["Sb", "2d", 0.5, 0, 0.5], ["S", "4h", 0, 0.2686, 0.5], ["S", "4j", 0.5, 0, 0.2886]], "relaxed_in": "r²SCAN", "starting_structure": "a calculated one from the Alexandria database"}, "ground_state": {"method": "r²SCAN", "program": "dft", "energy_above_hull_meV_per_atom": 78, "magnetic_order": "none"}, "notes_on_the_results": {"notes": ["At Sb the asymmetry is so near 1 that the quadrupole coupling and Vzz have no sign.", "By Löwdin's projections, Sb's valence shell holds 1.93 s and 2.28 p electrons, of which the p orbital along the axis of Vzz holds 0.77 electrons, and the two across it 0.76 each on average. These counts move charge from anions to cations, so they compare only between sites with like neighbours, and to about 0.03 electron. In our tests an imbalance of under 0.2 electron followed the gradient poorly. In a few test crystals an s electron was worth about −19 mm/s of shift, and a p electron +1.", "The remaining notes are on the crystal's structure and ground state.", "Another structure of this formula, one from the Materials Project in space group Cmc2_1, lies 21 meV per atom below the crystal."]}, "run_times": {"this_property": ["r²SCAN single point with electric field gradients (10 atoms, 240 k-points): 10 s on 4 vCPUs (Intel Xeon).", "r²SCAN single point (10 atoms, 240 k-points): 12 s on 4 vCPUs (Intel Xeon).", "Together these used 88 vCPU-seconds."]}}